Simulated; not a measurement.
{"series": "Core levels after adsorption of ethyl compounds, EtX, on bare wurtzite ZnO(10-10)", "what_changes": "the head group X", "about": "These values are gathered from the members' own records, and the series may have further members that aren't given here. A pair of members is compared in the methods that have both. The methods disagree on it if two put it in opposite orders, each by more than any stated margin, and it's otherwise too close to tell if one is within that margin. Signs are counted likewise. A percentage is null where the mean size is within the margin. Agreement between methods doesn't show that they're right.", "quantities": [{"quantity": "shift of the named atom's line from the free molecule's, in eV", "methods_and_checks": ["Plane-wave PAW DFT in VASP 6.6.1, as the difference of total energies with and without a core hole, corrected on a surface for the hole's periodic images. Each functional takes the same structure, which r²SCAN+rVV10 in our DFT code relaxed, mostly from a learned potential's proposal. Each element's binding energies are tied to one measured line, so the functionals' agreement on their size shows little, and it's their changes between members that test them. The runs have a frozen core, and on our test molecules r²SCAN's 2p shifts of Al, Si, P and S were on average 6 to 7% larger than all-electron PySCF's, by up to 0.6 eV, and some metals' were off by as large a share or more. A small shift whose initial- and final-state parts nearly cancel can be off by a larger one. A member with unlike atoms of an element gives the sort that its note names. Unless the quantity names an element, that atom can be of another element from one member to the next, as the one that binds comes first. Outside metals each face has its own zero, its vacuum level, so a change of binding energy between faces includes that of their potentials, and spectra wouldn't show it as it stands. Members can differ in their site and coverage, and their own records have the known errors."], "members": [{"member": "EtOH", "note": "1s of O in EtOH, bonded to H and C, and to Zn of the surface; counted from free EtOH's O bonded to H and C", "r²SCAN": -0.84, "HSE06": -0.84, "PBEsol": -0.89}, {"member": "EtSH", "note": "2p3/2 of S in EtSH, bonded to H and C, and to Zn of the surface; counted from free EtSH's S bonded to H and C; its sort is unchecked against measurements", "r²SCAN": 0.39, "HSE06": 0.45, "PBEsol": 0.29}], "agreement": {"margin": 0.1, "all methods": {"on_each_member's_sign": {"agree": 2, "disagree": 0}, "on_each_pair's_order": {"agree": 1, "disagree": 0}}, "HSE06 against r²SCAN": {"on_each_member's_sign": {"agree": 2, "disagree": 0}, "on_each_pair's_order": {"agree": 1, "disagree": 0}, "mean_difference": 0.03, "mean_absolute_difference_as_percent_of_the_mean_size": 4.9, "mean_absolute_difference_in_changes_between_members_as_percent_of_their_mean_size": 4.9}, "PBEsol against r²SCAN": {"on_each_member's_sign": {"agree": 2, "disagree": 0}, "on_each_pair's_order": {"agree": 1, "disagree": 0}, "mean_difference": -0.075, "mean_absolute_difference_as_percent_of_the_mean_size": 12.2, "mean_absolute_difference_in_changes_between_members_as_percent_of_their_mean_size": 4.1}}}, {"quantity": "C 1s binding energy from the clean face's vacuum level, in eV", "methods_and_checks": ["Plane-wave PAW DFT in VASP 6.6.1, as the difference of total energies with and without a core hole, corrected on a surface for the hole's periodic images. Each functional takes the same structure, which r²SCAN+rVV10 in our DFT code relaxed, mostly from a learned potential's proposal. Each element's binding energies are tied to one measured line, so the functionals' agreement on their size shows little, and it's their changes between members that test them. The runs have a frozen core, and on our test molecules r²SCAN's 2p shifts of Al, Si, P and S were on average 6 to 7% larger than all-electron PySCF's, by up to 0.6 eV, and some metals' were off by as large a share or more. A small shift whose initial- and final-state parts nearly cancel can be off by a larger one. A member with unlike atoms of an element gives the sort that its note names. Unless the quantity names an element, that atom can be of another element from one member to the next, as the one that binds comes first. Outside metals each face has its own zero, its vacuum level, so a change of binding energy between faces includes that of their potentials, and spectra wouldn't show it as it stands. Members can differ in their site and coverage, and their own records have the known errors."], "members": [{"member": "EtOH", "note": "1s of C in EtOH, bonded to 2 H, O and C", "r²SCAN": 292.03, "HSE06": 292.11, "PBEsol": 291.95}, {"member": "EtSH", "note": "1s of C in EtSH, bonded to 2 H, C and S; its sort is unchecked against measurements", "r²SCAN": 291.25, "HSE06": 291.34, "PBEsol": 291.18}], "agreement": {"margin": 0.1, "all methods": {"on_each_member's_sign": {"agree": 2, "disagree": 0}, "on_each_pair's_order": {"agree": 1, "disagree": 0}}, "HSE06 against r²SCAN": {"on_each_member's_sign": {"agree": 2, "disagree": 0}, "on_each_pair's_order": {"agree": 1, "disagree": 0}, "mean_difference": 0.085, "mean_absolute_difference_as_percent_of_the_mean_size": 0.0, "mean_absolute_difference_in_changes_between_members_as_percent_of_their_mean_size": 1.3}, "PBEsol against r²SCAN": {"on_each_member's_sign": {"agree": 2, "disagree": 0}, "on_each_pair's_order": {"agree": 1, "disagree": 0}, "mean_difference": -0.075, "mean_absolute_difference_as_percent_of_the_mean_size": 0.0, "mean_absolute_difference_in_changes_between_members_as_percent_of_their_mean_size": 1.3}}}, {"quantity": "shift from the substrate's own line, of a surface atom that the species has changed, in eV", "methods_and_checks": ["Plane-wave PAW DFT in VASP 6.6.1, as the difference of total energies with and without a core hole, corrected on a surface for the hole's periodic images. Each functional takes the same structure, which r²SCAN+rVV10 in our DFT code relaxed, mostly from a learned potential's proposal. Each element's binding energies are tied to one measured line, so the functionals' agreement on their size shows little, and it's their changes between members that test them. The runs have a frozen core, and on our test molecules r²SCAN's 2p shifts of Al, Si, P and S were on average 6 to 7% larger than all-electron PySCF's, by up to 0.6 eV, and some metals' were off by as large a share or more. A small shift whose initial- and final-state parts nearly cancel can be off by a larger one. A member with unlike atoms of an element gives the sort that its note names. Unless the quantity names an element, that atom can be of another element from one member to the next, as the one that binds comes first. Outside metals each face has its own zero, its vacuum level, so a change of binding energy between faces includes that of their potentials, and spectra wouldn't show it as it stands. Members can differ in their site and coverage, and their own records have the known errors."], "members": [{"member": "EtOH", "note": "2p3/2 of surface Zn bonded to 3 O, and to O of the species", "r²SCAN": 0.2, "HSE06": 0.2, "PBEsol": 0.21}, {"member": "EtSH", "note": "2p3/2 of surface Zn bonded to 3 O, and to S of the species; its sort is unchecked against measurements", "r²SCAN": 0.34, "HSE06": 0.33, "PBEsol": 0.36}], "agreement": {"margin": 0.1, "all methods": {"on_each_member's_sign": {"agree": 2, "disagree": 0}, "on_each_pair's_order": {"agree": 1, "disagree": 0}}, "HSE06 against r²SCAN": {"on_each_member's_sign": {"agree": 2, "disagree": 0}, "on_each_pair's_order": {"agree": 1, "disagree": 0}, "mean_difference": -0.005, "mean_absolute_difference_as_percent_of_the_mean_size": 1.9, "mean_absolute_difference_in_changes_between_members_as_percent_of_their_mean_size": 7.1}, "PBEsol against r²SCAN": {"on_each_member's_sign": {"agree": 2, "disagree": 0}, "on_each_pair's_order": {"agree": 1, "disagree": 0}, "mean_difference": 0.015, "mean_absolute_difference_as_percent_of_the_mean_size": 5.6, "mean_absolute_difference_in_changes_between_members_as_percent_of_their_mean_size": 7.1}}}]}